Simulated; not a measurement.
{"formula": "RbAuThS3", "space_group": "Cmcm", "property": "effective masses", "method": {"name": "r²SCAN+rVV10 without spin–orbit coupling or phonons, as the bare bands' conductivity masses, averaged over each edge's carriers at 300 K", "program": "The DFT code and BoltzTraP2 26.3.1", "known_error": "We have no test on the bands of thorium, whose masses depend strongly on the functional."}, "notes": ["A carrier's mass is the harmonic mean over directions.", "The distance to the next band is the least at one k-point, among the states within 0.1 eV of the edge.", "Values are capped at 50 mₑ. A heavier mass is only rough, and the interpolation's noise can make it far too light.", "In reality an actinide's 5f bands are much changed by spin–orbit coupling and by correlation, which are left out, so the figures for any edge that is made of them are only a rough guide.", "Coordinates of k are in the reciprocal axes of the conventional cell.", "The remaining notes are on the crystal's structure and ground state.", "The gap in r²SCAN+rVV10 is typically 20 to 30% too narrow, by our tests."], "caution": "Some of these results are doubtful; see the notes after them.", "values": {"electron_mass_mₑ": 0.5, "electron_masses_by_direction_mₑ": {"along a": 0.45, "along c": 0.48, "along b": 0.58}, "electron_density_of_states_mass_mₑ": 0.46, "effective_density_of_conduction_states_at_300_K_per_cm3": 7.9e+18, "conduction_bottom_at": "Γ", "distance_to_the_next_conduction_band_eV": 0.06, "hole_mass_mₑ": 1.3, "hole_masses_by_direction_mₑ": {"along a": 0.56, "along c": 1.9, "along b": "over 50"}, "hole_density_of_states_mass_mₑ": 3.0, "effective_density_of_valence_states_at_300_K_per_cm3": 1.3e+20, "valence_top_at": "zone-boundary point k = (0, 1, 0)", "distance_to_the_next_valence_band_eV": 0.08}, "structure": {"cell": {"a": 4.169, "b": 14.423, "c": 10.584}, "sites": [["Rb", "4c", 0, 0.2584, 0.25], ["Au", "4c", 0, 0.5507, 0.25], ["Th", "4a", 0, 0, 0], ["S", "4c", 0, 0.937, 0.25], ["S", "8f", 0, 0.3727, 0.5444]], "relaxed_in": "r²SCAN+rVV10", "starting_structure": "a calculated one from the Open Quantum Materials Database"}, "ground_state": {"method": "r²SCAN+rVV10", "program": "dft", "energy_above_hull_meV_per_atom": 18, "magnetic_order": "none"}, "notes_on_the_results": {"notes": ["The valence band comes within 0.02 eV of its top at Γ too.", "Holes, whose edge lies at the zone-boundary point k = (0, 1, 0): 0.56 mₑ along a, 1.90 along c and over 230 along b, with a harmonic mean of 1.30. Their band comes within 0.02 eV of that edge at Γ, where the gap counts as direct. Their density-of-states mass, with all bands and valleys, is 3.02 mₑ. At the edge's own wavevector, the next band lies 0.21 eV lower. Among the states within 0.1 eV of the edge, that vertical distance falls to about 0.08 eV.", "HSE06 puts the conduction bottom at zone-boundary point k = (0, 1, 0), so the electrons' masses may differ from these."]}, "run_times": {"this_property": ["r²SCAN+rVV10 single point with band energies, 6 runs (12 atoms, 48 k-points): from 4 s (bands at 42 k-points) to 26 s (bands at 202 k-points) on 16 vCPUs, summing to 1.9 min.", "BoltzTraP2, band interpolation and Boltzmann transport (12 atoms, 8 bands, 614 irreducible k-points): 14 s on 4 vCPUs (Intel Xeon).", "Together these used 31 vCPU-minutes."]}}